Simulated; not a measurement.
{"formula": "La3VO6", "space_group": "Cmc2_1", "property": "surface energy and band edges", "of": {"face": "(2 2 1)", "terminations": ["2 O, with O at 0.29 Å and LaVO2 at 0.53 Å beneath it as cut", "O, with O at 0.31 Å and O at 0.50 Å beneath it as cut"]}, "method": {"name": "r²SCAN+U (U = 1 eV on V) on a slab", "program": "dft", "known_error": "Magnets with a gap are untested, and on ten faces of other crystals ionisation energies were on average 0.8 eV too low in r²SCAN and 0.4 eV off in HSE06, and up to 1.7 and 1.1 too low. No slab in those tests had a U."}, "notes": ["The slab was started in the crystal's magnetic order, and no other was tried at the face.", "The band edges are the crystal's own, and leave out the face's states in the gap, which either side may hold.", "The moments are sizes, for each element's outermost atoms, however deep those lie. Each is within a sphere whose radius is about 0.4 of its atom's shortest bond, so a change in that bond at the face changes the value by that alone.", "The cut breaks 13.6 La–O (2.34 to 2.78 Å) and 1.0 V–O (1.91 Å) bonds per nm², for the two new faces together.", "The slab's two sides differ, so its energy and stress are their means, and any pair of numbers is in the order of the terminations.", "The slab is bare and stoichiometric. A learned potential (PET-OMat) chose its cut and starting positions, from which r²SCAN+U relaxed it, with its middle held. A reconstruction may have been missed.", "The remaining notes are on the crystal's structure and ground state.", "In our tests on oxides, the gap in r²SCAN with a U missed measured ones by 0.5 eV on average, and was about as often too wide as too narrow.", "r²SCAN+U can choose the wrong magnetic order, or give one to a crystal that really has none."], "caution": "Some of these results are doubtful; see the notes after them.", "values": {"mean_surface_energy_J_per_m2": 0.79, "ionisation_energy_eV": [3.09, 3.21], "electron_affinity_eV": [1.71, 1.83], "filled_surface_states_above_valence_top_eV": 0.39, "mean_tensile_surface_stress_averaged_over_directions_N_per_m": 0.8, "outer_atoms_move_out_from_slab_middle_A": [{"O": {"least": -0.32, "greatest": -0.13}}, {"O": -0.32}], "moment_within_spheres_of_topmost_atoms_μB": [{"V": 1.73}, {"V": 0.69}], "their_moment_within_spheres_in_the_crystal_μB": [{"V": 1.44}, {"V": 1.44}]}, "structure": {"cell": {"a": 9.417, "b": 11.841, "c": 5.742}, "sites": [["La", "4a", 0, 0.1051, 0], ["La", "8b", 0.1945, 0.3928, 0.0368], ["V", "4a", 0, 0.3074, 0.5739], ["O", "4a", 0, 0.286, 0.2439], ["O", "4a", 0, 0.453, 0.7151], ["O", "8b", 0.1518, 0.2391, 0.7425], ["O", "8b", 0.1593, 0.012, 0.2712]], "relaxed_in": "r²SCAN+U (U = 1 eV on V)", "starting_structure": "a calculated one from the Alexandria database", "slab": {"atoms": 120, "thickness_A": 18.6, "surface_cell": {"a": 7.56, "b": 13.75, "gamma": 82.9}}}, "ground_state": {"method": "r²SCAN+U", "program": "dft", "energy_above_hull_meV_per_atom": 64, "magnetic_order": "ferromagnetic", "kind_of_order_is_decided_in_this_method": false}, "notes_on_the_results": {"notes": ["A calculation of the band edges in HSE06 failed.", "In the slab's middle, the orbitals that have a U started from the crystal's own filling. Near its faces they went on from a thinner slab's, which had started from that too. The free atoms were slightly shaken. Some or all of the outer V ions ended in another filling than the crystal's. The outer ions' other fillings weren't searched, and one may lie lower.", "The remaining notes are on the crystal's structure and ground state.", "The magnetic order is undecided, since the lowest states are too close to rank with confidence.", "The gap depends on the order: in r²SCAN+U and on the same k-points, another state, with opposed spins and no net moment, has a gap that is 0.11 eV wider."]}, "run_times": {"this_property": ["The learned potential PET-OMat, first guess at the structure, which DFT may not use (20 atoms): 10 s on 4 vCPUs (AMD EPYC).", "The learned potential PET-OMat, screening and relaxations of candidate slabs, 4 runs: from 83 s (at most 96 atoms, 1 face) to 6.2 min (at most 96 atoms, 12 faces) on 16 vCPUs (AMD EPYC), summing to 14 min.", "r²SCAN+U relaxation in a fixed cell, 10 runs (spin-polarised): from 34 s (20 atoms, 48 k-points, 5 steps) to 18 min (120 atoms, 6 k-points, cell with vacuum, 9 steps) on 16 vCPUs, summing to 45 min.", "r²SCAN+U single point, 3 runs (20 atoms, 48 k-points, spin-polarised): 47 to 57 s each on 4 vCPUs (AMD EPYC), summing to 2.6 min.", "r²SCAN+U single point, 11 runs (spin-polarised): from 29 s (40 atoms, 6 k-points, cell with vacuum) to 11 min (120 atoms, 6 k-points, cell with vacuum) on 16 vCPUs (AMD EPYC), summing to 35 min.", "r²SCAN+U single point with band energies, 3 runs (spin-polarised, cell with vacuum): from 3.5 min (60 atoms, 12 k-points, bands at 29 k-points) to 15 min (120 atoms, 12 k-points, bands at 17 k-points) on 16 vCPUs (AMD EPYC), summing to 26 min.", "r²SCAN+U single point with band energies (20 atoms, 36 k-points, bands at 1 k-point, spin-polarised): 40 s on 4 vCPUs (AMD EPYC).", "HSE06 single point (20 atoms, 36 k-points, spin-polarised): 49 s on 16 vCPUs (AMD EPYC).", "HSE06 single point (40 atoms, 6 k-points, spin-polarised, cell with vacuum): 38 min on 16 vCPUs (AMD EPYC).", "HSE06 single point (60 atoms, 6 k-points, spin-polarised, cell with vacuum): 2.1 h on 32 vCPUs (AMD EPYC).", "HSE06 single point, unfinished (80 atoms, 6 k-points, spin-polarised, cell with vacuum): 5.0 h on 32 vCPUs (AMD EPYC).", "Together these used 269 vCPU-hours.", "These runs were for 3 cuts of its faces together."]}}